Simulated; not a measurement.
{"formula": "Ag8In2Al", "space_group": "C2/m", "property": "Bader charges", "method": {"name": "r²SCAN, with Bader's analysis of the density", "program": "our DFT code", "known_error": "In our tests on over 100 crystals, our DFT code's and VASP's mean charges of an element differed by 0.01 e in the median, and by about 0.3 e at most, in perchlorates, where our DFT code's match a calculation with all the electrons."}, "notes": ["Sites are numbered by element in the order of the structure's list, and are given only where an element's atoms differ by 0.05 e or more.", "A Bader charge is not an oxidation state: in a salt it's usually smaller, and in an alloy it also counts how the atoms share the space.", "Our own script averages the atoms' charges, and gives any maximum of the density on a bond between two like atoms of a non-metal or metalloid to those atoms.", "Electrons between the atoms, as in an electride, count as an atom's unless the density has a maximum there."], "structure": {"cell": {"a": 13.633, "b": 4.572, "c": 7.765, "beta": 122.89}, "sites": [["Ag", "4i", 0.0663, 0, 0.3938], ["Ag", "4i", 0.1808, 0, 0.8899], ["Ag", "4i", 0.3097, 0, 0.6814], ["Ag", "4i", 0.4463, 0, 0.1183], ["In", "4i", 0.3346, 0, 0.3429], ["Al", "2a", 0, 0, 0]], "relaxed_in": "r²SCAN", "starting_structure": "a calculated one from the Alexandria database"}, "values": {"mean_charges_e": {"Ag": -0.25, "In": 0.42, "Al": 1.13}, "charges_of_unlike_sites_e": {"Ag1": -0.28, "Ag2": -0.19, "Ag3": -0.12, "Ag4": -0.39}, "mean_basin_volumes_Å3": {"Ag": 19.0, "In": 19.6, "Al": 12.3}}, "ground_state": {"method": "r²SCAN", "program": "our DFT code", "energy_above_hull_meV_per_atom": 38, "magnetic_order": "none"}, "run_times": {"this_property": ["Our DFT code, r²SCAN single point with Bader charges (11 atoms, 525 k-points): 18 s on 16 vCPUs (AMD EPYC)."]}}